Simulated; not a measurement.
{"formula": "BaCoSb2", "space_group": "Cmcm", "property": "plasma frequency and Fermi velocity", "method": {"name": "r²SCAN+rVV10", "program": "The DFT code and BoltzTraP2 26.3.1", "known_error": "In our tests on 28 metals, its plasma frequencies missed the measured ones by 13% in the median and were mostly too high, most of all in the magnets Fe and FeSn, at 1.7 and 2.6 times the measured."}, "notes": ["BoltzTraP2 interpolated the bands from 2082 irreducible k-points. The sums over the Fermi surface are at 300 K, without spin–orbit coupling, averaged over magnetic domains. The plasma frequency is Drude's, unscreened. All electrons are taken to have one mean free path λ, which isn't calculated. Correlations that make electrons heavier are left out.", "These are the figures of the magnetic order that is given, and can change much with that order.", "The remaining notes are on the crystal's structure and ground state.", "r²SCAN puts the magnetic metals Cr, Fe and Co too low in energy beside many of their compounds, so one that has been made can seem unstable, most of all where that element is among its competing phases.", "r²SCAN+rVV10 can give a metal moments that are too large, or that the real one lacks, and can choose the wrong order."], "caution": "The crystal's structure or ground state is in some doubt; see the notes after the results.", "structure": {"cell": {"a": 4.806, "b": 18.06, "c": 4.795}, "sites": [["Ba", "4c", 0, 0.1057, 0.25], ["Co", "4c", 0, 0.3113, 0.25], ["Sb", "4c", 0, 0.4494, 0.25], ["Sb", "4c", 0, 0.7498, 0.25]], "relaxed_in": "r²SCAN+rVV10", "starting_structure": "a calculated one from the Open Quantum Materials Database"}, "values": {"plasma_frequency_eV": 2.14, "rms_fermi_velocity_1e5_m_per_s": 3.08, "resistivity_times_mean_free_path_1e-16_ohm_m2": 36.4, "lowest_plasma_frequency_eV": 1.99, "highest_plasma_frequency_eV": 2.27, "resistivity_times_mean_free_path_along_best_axis_1e-16_ohm_m2": 34.2, "resistivity_times_mean_free_path_along_worst_axis_1e-16_ohm_m2": 40.0}, "ground_state": {"method": "r²SCAN+rVV10", "program": "dft", "energy_above_hull_meV_per_atom": 110, "magnetic_order": "antiferromagnetic"}, "notes_on_the_results": {"notes": ["The plasma frequency is 2.27 eV along a, 2.16 along b and 1.99 along c, with a root mean square of 2.14. On their own k-mesh, these sums have 0.48 states per eV and atom at the Fermi level.", "The resistivity times λ is 34.2 × 10⁻¹⁶ Ω m² along a, 35.5 along b and 40.0 along c, with a harmonic mean of 36.4.", "The remaining notes are on the crystal's structure and ground state.", "In its magnetic order, a distortion strains the crystal by up to 0.5% and shifts atoms by up to 0.02 Å, which is averaged out in the structure that is given."]}, "run_times": {"this_property": ["r²SCAN+rVV10 single point with band energies, 11 runs (16 atoms, 240 k-points, spin-polarised): from 81 s (bands at 361 k-points) to 2.5 min (bands at 520 k-points) on 16 vCPUs (AMD EPYC), summing to 22 min.", "BoltzTraP2, band interpolation and Boltzmann transport, 4 runs (16 atoms, 14 bands): from 2 s (99 irreducible k-points) to 17 s (2,082 irreducible k-points) on 4 vCPUs (Intel Xeon), summing to 26 s.", "Together these used 5.8 vCPU-hours."]}}